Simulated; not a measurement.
{"formula": "Na2Zn2TeO6", "space_group": "C2/m", "property": "relaxed structure and formation energy", "method": {"name": "r²SCAN", "program": "dft", "known_error": "On oxides and halides in our tests, it missed measured formation enthalpies by 0.07 eV per atom and volumes by 1% on average. Its competing phases and elements may have used any of our builds. Put on one zero, their energies agreed within 0.13 meV per atom in nine of ten, but about one magnetic run in fifty ended in another state."}, "notes": ["A learned potential took the relaxation's first steps, and DFT finished it. No distortion of lower symmetry was looked for, except any that an order of spins or orbitals brings, so the crystal may be unstable against one.", "The values with spin–orbit coupling rest on a further run, with no atom moved. All the others leave it out.", "The hull is built from a list of measured and predicted phases of these elements, in the same method. Most of those were relaxed by a learned potential and then loosely by DFT, which in a few left the potential's cell as it was.", "A label such as O1 counts that element's sites, in the structure's order.", "The formation energy is relative to bcc Na, hcp Zn, trigonal Te and O₂ molecules.", "Our list of phases has no other structure of this formula, so none was compared.", "The gap in r²SCAN is typically 20 to 30% too narrow, by our tests."], "values": {"formation_energy_eV_per_atom": -1.6, "energy_above_hull_meV_per_atom": 0, "cohesive_energy_eV_per_atom": 3.82, "band_gap_eV": 2.69, "gap_is_direct": false, "least_direct_gap_eV": 2.78, "density_g_per_cm3": 5.03, "volume_Å3_per_atom": 12.0, "magnetic_order": "none", "formation_energy_with_spin_orbit_eV_per_atom": -1.594, "band_gap_with_spin_orbit_eV": 2.69, "least_direct_gap_with_spin_orbit_eV": 2.78, "dimensions_of_bonding": 3, "is_polar": false, "nearest_neighbours_Å": {"Te–O": 1.94, "Zn–O": 2.09, "Na–O": 2.39}, "neighbours": {"Na": "6 O (2 at 2.39 and 4 at 2.41 Å) [NaO₆ octahedron, angles 71 to 103°]", "Zn": "6 O (2 at 2.09, 2 at 2.10 and 2 at 2.21 Å) [ZnO₆ octahedron, angles 78 to 100°]", "Te": "6 O at 1.94 Å [TeO₆ octahedron, angles 87 to 93°]", "O1": "1 Te at 1.94 Å, 2 Zn at 2.10 Å and 2 Na at 2.41 Å", "O2": "1 Te at 1.94 Å, 2 Zn at 2.09 and 2.21 Å and 2 Na at 2.39 and 2.41 Å"}, "shortest_distances_of_other_pairs_Å": {"Zn–Zn": 2.95, "Na–Na": 2.98, "Na–Zn": 3.21}, "lowest_mixture_of_other_formulas": [{"formula": "Na4ZnTeO6", "space_group": "C2", "share_of_atoms": 0.545, "formation_energy_eV_per_atom": -1.699, "structure_is_from": "OQMD"}, {"formula": "Zn3TeO6", "space_group": "C2/c", "share_of_atoms": 0.455, "formation_energy_eV_per_atom": -1.472, "structure_is_by_analogy": true}], "energy_above_that_mixture_meV_per_atom": -5}, "structure": {"cell": {"a": 5.393, "b": 9.011, "c": 5.789, "beta": 110.18}, "sites": [["Na", "4g", 0, 0.1791, 0], ["Zn", "4h", 0, 0.3362, 0.5], ["Te", "2c", 0, 0, 0.5], ["O", "4i", 0.2326, 0, 0.3078], ["O", "8j", 0.2172, 0.1568, 0.7]], "relaxed_in": "r²SCAN", "before_relaxation": {"source": "a calculated one, made by putting other elements into a structure from the Materials Project or the Crystallography Open Database and relaxing it with the learned potential PET-OMat", "space_group": "C2/m", "cell": {"a": 5.496, "b": 9.134, "c": 5.891, "beta": 110.11}, "sites": [["Na", "4g", 0, 0.1785, 0], ["Zn", "4h", 0, 0.3362, 0.5], ["Te", "2c", 0, 0, 0.5], ["O", "4i", 0.2322, 0, 0.3085], ["O", "8j", 0.2155, 0.1568, 0.7002]]}}, "notes_on_the_results": {"notes": ["Through its 6 O, Na shares edges with 3 Na, 4 Zn and 2 Te, and corners with 4 Zn and 2 Te. Through its 6 O, Zn shares edges with 4 Na, 3 Zn and 3 Te, and corners with 4 Na. Through its 6 O, Te shares edges with 4 Na and 6 Zn, and corners with 4 Na.", "The relaxed crystal is itself among the listed phases, one from OQMD.", "No moments survive from a start with parallel spins.", "The band gap is indirect, from the zone-boundary point k = (0, 1, 0) to Γ. The least direct gap lies at Γ. Here k is in the reciprocal axes of the conventional cell."]}, "run_times": {"relaxation_and_ground_state": ["The learned potential PET-MAD, first guess at the structure, which DFT may not use (11 atoms): 11 s on 4 vCPUs (Intel Xeon).", "r²SCAN single point, 3 runs (11 atoms): from 10 s (45 k-points) to 25 s (294 k-points) on 4 vCPUs (Intel Xeon), summing to 51 s.", "r²SCAN relaxation (11 atoms, 84 k-points, 5 steps): 15 s on 4 vCPUs (Intel Xeon).", "r²SCAN single point with band energies (11 atoms, 84 k-points, bands at 151 k-points): 5 s on 16 vCPUs (AMD EPYC).", "r²SCAN single point with band energies, 2 runs (11 atoms, 84 k-points): 5 s (bands at 10 k-points) and 11 s (bands at 20 k-points) on 4 vCPUs.", "r²SCAN+SOC single point with band energies (11 atoms, 45 k-points, bands at 13 k-points): 7 s on 16 vCPUs (AMD EPYC).", "Together these used 9.4 vCPU-minutes."]}}